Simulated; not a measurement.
{"formula": "NiMn2O6", "space_group": "P-31m", "property": "surface energy and work function", "of": {"face": "(1 0 -1 0)", "termination": "MnO2, with NiO2 at 1.44 Å beneath it as cut"}, "method": {"name": "r²SCAN on a slab", "program": "dft", "known_error": "In our r²SCAN tests on four faces of Fe and Ni, work functions were 0.25 to 1.0 eV too low, and Fe's mean surface energy matched measurement; other magnets' are untested."}, "notes": ["The slab was started in the crystal's magnetic order, and no other was tried at the face.", "The surface stress is rough: in our test on one face of a metal, it went from 0.8 to 1.9 N/m with the mesh and the thickness.", "The moments are sizes, for each element's outermost atoms, however deep those lie. Each is within a sphere whose radius is about 0.4 of its atom's shortest bond, so a change in that bond at the face changes the value by that alone.", "The cut breaks 20.1 Mn–O (1.86 Å) bonds per nm², for the two new faces together.", "In r²SCAN+U (U = 2.4 eV on Ni and 1.7 eV on Mn) the crystal is a metal. Here it's relaxed and cut without the U, which our slabs keep only for closed shells, or for magnets with a clear gap. The slab's d or f electrons may still have settled in other orbitals than the crystal's, which isn't checked directly.", "The slab's atoms weren't shaken in DFT, so any distortion that orders the orbitals at the face may have been missed. In our tests with a U on six faces whose ions have a choice of orbitals, shaking lowered two surface energies, by 12 and 23%.", "The slab is bare and stoichiometric. A learned potential (PET-OMat) chose its cut and starting positions, from which r²SCAN relaxed it. A reconstruction may have been missed, and no other thickness was tried.", "The remaining notes are on the crystal's structure and ground state.", "Without a U, r²SCAN can turn an insulating oxide or halide with moments into a metal.", "r²SCAN can give a metal moments that are too large, or that the real one lacks, and can choose the wrong order."], "caution": "Some of these results are doubtful; see the notes after them.", "structure": {"cell": {"a": 4.808, "c": 4.134}, "sites": [["Ni", "1a", 0, 0, 0], ["Mn", "2d", "1/3", "2/3", 0.5], ["O", "6k", 0.3502, 0, 0.2566]], "relaxed_in": "r²SCAN", "starting_structure": "a calculated one from the Open Quantum Materials Database", "slab": {"atoms": 27, "thickness_A": 12.5, "surface_cell": {"a": 4.13, "b": 4.81, "gamma": 90.0}}}, "values": {"surface_energy_J_per_m2": 0.74, "work_function_eV": 6.91, "tensile_surface_stress_averaged_over_directions_N_per_m": -1.7, "outer_atoms_move_out_from_slab_middle_A": {"Mn": -0.14, "O": {"least": 0.06, "greatest": 1.01}}, "moment_within_spheres_of_topmost_atoms_μB": {"Mn": 0.78, "Ni": 1.58}, "their_moment_within_spheres_in_the_crystal_μB": {"Mn": 2.28, "Ni": 1.76}}, "ground_state": {"method": "r²SCAN", "program": "dft", "energy_above_hull_meV_per_atom": 111, "magnetic_order": "ferrimagnetic"}, "notes_on_the_results": {"notes": ["Relaxing moves O atoms by up to 1.6 Å, so the values are of a face that has rearranged, and may no longer end as it was cut.", "The remaining notes are on the crystal's structure and ground state.", "Another structure of this formula, one from the Materials Project in space group Cmce, lies 40 meV per atom below the crystal.", "The Ni and Mn ions lie on a symmetry axis and, by a rough count from the net moment, may have their d level partly filled, and no run started from a Jahn–Teller distortion that alternates from ion to ion. So r²SCAN could have missed a gap that needs such a distortion, or an order of the orbitals or charges."]}, "run_times": {"this_property": ["The learned potential PET-OMat, first guess at the structure, which DFT may not use (9 atoms): 12 s on 4 vCPUs (AMD EPYC).", "The learned potential PET-OMat, screening and relaxations of candidate slabs, 4 runs (at most 96 atoms): from 58 s (1 face) to 5.0 min (12 faces) on 16 vCPUs (AMD EPYC), summing to 9.6 min.", "r²SCAN relaxation in a fixed cell, 4 runs (spin-polarised, cell with vacuum): from 54 s (27 atoms, 64 k-points, 6 steps) to 4.5 min (36 atoms, 48 k-points, 10 steps) on 16 vCPUs (Intel Xeon), summing to 10 min.", "r²SCAN single point, 8 runs (spin-polarised): from 17 s (9 atoms, 2,304 k-points) to 3.7 min (36 atoms, 108 k-points, cell with vacuum) on 16 vCPUs (Intel Xeon), summing to 14 min.", "Together these used 8.9 vCPU-hours.", "These runs were for 4 cuts of its faces together."]}}